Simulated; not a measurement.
{"formula": "Nb3S4", "space_group": "P-3m1", "property": "electric field gradients and quadrupole couplings", "method": {"name": "r²SCAN+rVV10", "program": "dft", "known_error": "In our tests on 74 crystals, 83 quadrupole couplings of various elements lay typically 10% from the measured ones, and within 25% four times in five, though small ones can be far off."}, "caution": "Some of these results are doubtful; see the notes after them.", "values": {"sites": null}, "structure": {"cell": {"a": 3.292, "c": 12.756}, "sites": [["Nb", "1a", 0, 0, 0], ["Nb", "2c", 0, 0, 0.2601], ["S", "2d", "1/3", "2/3", 0.1311], ["S", "2d", "1/3", "2/3", 0.383]], "relaxed_in": "r²SCAN+rVV10", "starting_structure": "a calculated one from the Alexandria database"}, "ground_state": {"method": "r²SCAN+rVV10", "program": "dft", "energy_above_hull_meV_per_atom": 54, "magnetic_order": "none"}, "notes_on_the_results": {"notes": ["The gradients are for atoms at rest. Vzz is the tensor's principal value of largest size, in 10²¹ V/m², and η its asymmetry. C_Q is the size of eQVzz/h, for ⁹³Nb, which has spin 9/2 and Q = −320 mb (Stone, IAEA, INDC(NDS)-0833, 2021). A site's number counts its element's sites in the structure's order. None is given as a value, since a gradient at Nb didn't settle.", "The gradient at Nb1 didn't settle, since its Vzz of about −0.01 changes by 0.04 on a coarser mesh of k-points.", "At Nb2, Vzz = −1.01 along c and η = 0, so ⁹³Nb has C_Q = 7.83 MHz and its highest NQR line at 1.30 MHz.", "By Löwdin's projections, Nb2's d orbitals hold 4.24 electrons, and dxy + dx²−y² − (dxz + dyz)/2 − dz² is +0.10, with z along the axis of Vzz. These counts move charge from anions to cations, so they compare only between sites with like neighbours, and to about 0.03 electron. A positive imbalance makes Vzz more positive, but uneven p orbitals, which aren't counted, often outweigh it.", "Vzz at other sites: S1 +1.73, S2 −4.55.", "At another element's site that isn't called unsure, a coarser mesh of k-points may change the gradient by up to a quarter, or by 0.04 × 10²¹ V/m² where it is small.", "The remaining notes are on the crystal's structure and ground state.", "The crystal lies 54 meV per atom above another structure of this formula, one from the Materials Project in space group P6_3/m."]}, "run_times": {"this_property": ["r²SCAN+rVV10 single point with electric field gradients, 2 runs (7 atoms): 7 s (1,805 k-points) and 12 s (4,375 k-points) on 16 vCPUs (AMD EPYC).", "r²SCAN+rVV10 single point (7 atoms, 900 k-points): 14 s on 4 vCPUs (AMD EPYC).", "Together these used 6.0 vCPU-minutes."]}}